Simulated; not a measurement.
{"formula": "Fe3SnC", "space_group": "Pm-3m", "property": "surface energy and work function", "of": {"face": "(1 1 1)", "terminations": ["C, with Fe3Sn at 1.12 Å beneath it as cut", "Fe3Sn, with C at 1.12 Å beneath it as cut"]}, "method": {"name": "r²SCAN on a slab", "program": "dft", "known_error": "In our r²SCAN tests on four faces of Fe and Ni, work functions were 0.25 to 1.0 eV too low, and Fe's mean surface energy matched measurement; other magnets' are untested."}, "notes": ["The slab was started in the crystal's magnetic order, and no other was tried at the face.", "The surface stress is rough: in our test on one face of a metal, it went from 0.8 to 1.9 N/m with the mesh and the thickness.", "The moments are sizes, for each element's outermost atoms, however deep those lie. Each is within a sphere whose radius is about 0.4 of its atom's shortest bond, so a change in that bond at the face changes the value by that alone.", "The cut breaks 22.2 Fe–Fe (2.74 to 2.82 Å), 22.2 Fe–Sn (2.74 to 2.82 Å) and 11.1 Fe–C (1.96 Å) bonds per nm², for the two new faces together.", "The slab's two sides differ, so its energy and stress are their means, and any pair of numbers is in the order of the terminations.", "The slab is bare and stoichiometric. A learned potential (PET-OMat) chose its cut and starting positions, from which r²SCAN relaxed it, with its middle held. A reconstruction may have been missed, and no other thickness was tried.", "The values leave out spin–orbit coupling.", "The remaining notes are on the crystal's structure and ground state.", "r²SCAN puts the magnetic metals Cr, Fe and Co too low in energy beside many of their compounds, so one that has been made can seem unstable, most of all where that element is among its competing phases. r²SCAN puts grey tin, the reference for Sn, about 0.1 eV per atom too far below white tin, the metal (against the real difference in Mehl et al., arXiv:2010.07168). So a metal's formation energy can be about 0.1 eV too high for each Sn atom, as our fit to measured intermetallics also finds, with a wide scatter. That changes its energy above the hull only where elemental Sn is a competing phase.", "r²SCAN can give a metal moments that are too large, or that the real one lacks, and can choose the wrong order."], "caution": "The crystal's structure or ground state is in some doubt; see the notes after the results.", "values": {"mean_surface_energy_J_per_m2": 1.65, "work_function_eV": [5.13, 4.42], "mean_tensile_surface_stress_averaged_over_directions_N_per_m": 1.7, "outer_atoms_move_out_from_slab_middle_A": [{"C": -0.17}, {"Fe": -0.11, "Sn": 0.31}], "moment_within_spheres_of_topmost_atoms_μB": [{"Fe": 2.31}, {"Fe": 2.55}], "their_moment_within_spheres_in_the_crystal_μB": [{"Fe": 2.2}, {"Fe": 2.2}]}, "structure": {"cell": {"a": 3.929}, "sites": [["Fe", "3c", 0, 0.5, 0.5], ["Sn", "1a", 0, 0, 0], ["C", "1b", 0.5, 0.5, 0.5]], "relaxed_in": "r²SCAN", "starting_structure": "a calculated one from the Materials Project", "slab": {"atoms": 30, "thickness_A": 13.5, "surface_cell": {"a": 5.48, "b": 5.63, "gamma": 60.9}}}, "ground_state": {"method": "r²SCAN", "program": "dft", "energy_above_hull_meV_per_atom": 172, "magnetic_order": "antiferromagnetic"}, "notes_on_the_results": {"notes": ["Another cut of this face gives 1.61 J/m².", "The remaining notes are on the crystal's structure and ground state.", "In its magnetic order, a distortion strains the crystal by up to 2.7%, which is averaged out in the structure that is given."]}, "run_times": {"this_property": ["The learned potential PET-OMat, first guess at the structure, which DFT may not use (10 atoms): 13 s on 4 vCPUs (AMD EPYC).", "The learned potential PET-OMat, screening and relaxations of candidate slabs, 3 runs (at most 96 atoms): from 34 s (1 face) to 75 s (7 faces) on 16 vCPUs (Intel Xeon), summing to 2.5 min.", "r²SCAN relaxation in a fixed cell, 5 runs (spin-polarised, cell with vacuum): from 94 s (40 atoms, 35 k-points, 6 steps) to 8.7 min (60 atoms, 28 k-points, 6 steps) on 16 vCPUs, summing to 21 min.", "r²SCAN single point, 8 runs (spin-polarised): from 44 s (10 atoms, 1,500 k-points) to 6.4 min (40 atoms, 70 k-points, cell with vacuum) on 16 vCPUs (AMD EPYC), summing to 18 min.", "r²SCAN single point (60 atoms, 60 k-points, spin-polarised, cell with vacuum): 6.6 min on 32 vCPUs (AMD EPYC).", "Together these used 15 vCPU-hours.", "These runs were for 5 cuts of its faces together."]}}